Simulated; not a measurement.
{"formula": "TlSbP2Se6", "space_group": "P2_1", "property": "spin–orbit splittings at the band edges", "method": {"name": "r²SCAN with spin–orbit coupling", "program": "dft", "known_error": "In our tests on 11 semiconductors with no atom heavier than tellurium, r²SCAN's split-off energies were typically 5% under the measured ones (in Carrier and Wei, arXiv:cond-mat/0403409), while its gaps are usually too narrow, and its spin splittings have had only one test against measurement (Sakano et al., arXiv:1205.3005)."}, "notes": ["The bands, and so the gap, were made self-consistent with spin–orbit coupling, with no atom moved.", "Coordinates of k are in the reciprocal axes of the conventional cell.", "The remaining notes are on the crystal's structure and ground state.", "The gap in r²SCAN+rVV10 is typically 20 to 30% too narrow, by our tests."], "structure": {"cell": {"a": 6.867, "b": 7.917, "c": 9.946, "beta": 90.57}, "sites": [["Tl", "2a", 0.1873, 0, 0.0028], ["Sb", "2a", 0.3176, 0.7172, 0.4847], ["P", "2a", 0.1943, 0.2945, 0.3213], ["P", "2a", 0.3017, 0.5068, 0.1902], ["Se", "2a", 0.0768, 0.7011, 0.7634], ["Se", "2a", 0.086, 0.7041, 0.2254], ["Se", "2a", 0.1533, 0.4147, 0.5238], ["Se", "2a", 0.3394, 0.4115, 0.9924], ["Se", "2a", 0.4214, 0.0967, 0.3208], ["Se", "2a", 0.4315, 0.0873, 0.6967]], "relaxed_in": "r²SCAN+rVV10", "starting_structure": "a calculated one from the Materials Project"}, "values": {"r²SCAN_gap_without_the_coupling_eV": 1.71, "r²SCAN_gap_with_the_coupling_eV": 1.6, "valence_top_at": "near k = (0.5, 0, −0.08)", "conduction_bottom_at": "near k = (0.37, 0, −0.46)", "valence_spin_splitting_meV": 15, "valence_spin_splitting_coefficient_α_eV_Å": 0.18, "conduction_spin_splitting_meV": 140, "conduction_spin_splitting_coefficient_α_eV_Å": 1.1}, "measured": ["Measured: band gap 1.68 eV (powder, diffuse reflectance)."], "ground_state": {"method": "r²SCAN+rVV10", "program": "dft", "energy_above_hull_meV_per_atom": 0, "magnetic_order": "none"}, "notes_on_the_results": {"notes": ["Without the coupling, neither edge is a threefold level that lies clear of the other bands, so no split-off energy is given.", "Spins at the valence edge: the band's two branches lie 15 meV apart. The edge lies 0.053 Å⁻¹ from the zone-boundary point k = (0.5, 0, 0), where time reversal makes them meet, and 4.9 meV higher than the band there. Near that point they part by 2αk, with a linear coefficient α of 0.18 eV Å roughly along [1 0 1] and next to nothing across it. The spins keep mostly to one axis, along [1 0 −2]. Their component along it makes up 98% of their squared length, with each direction of k weighted by its splitting squared. Rashba's pattern makes up 45% of the spins' squared length, with the same weights.", "Spins at the conduction edge: the band's two branches lie 145 meV apart. The edge lies 0.117 Å⁻¹ from the zone-boundary point k = (0.5, 0, −0.5), where time reversal makes them meet, and 63 meV lower than the band there. Near that point they part by 2αk, with a linear coefficient α of 1.07 eV Å roughly along [3 0 −2] and 0.40 across it. The spins keep mostly to one axis, roughly along [1 0 −1]. Their component along it makes up 90% of their squared length, with each direction of k weighted by its splitting squared. But the spin–orbit field that splits the branches keeps less to one axis than the spins do, since they follow it more fully along some axes than along others. The field's share, which is the largest α² over the sum of α² along α's three principal axes, is 79%, and counts as the overall share. Rashba's pattern makes up 1% of the spins' squared length, with the same weights."]}, "run_times": {"this_property": ["r²SCAN single point (20 atoms, 24 k-points): 30 s on 4 vCPUs (AMD EPYC).", "r²SCAN single point (20 atoms, 72 k-points): 20 s on 16 vCPUs (AMD EPYC).", "r²SCAN single point with band energies, 3 runs (20 atoms, 24 k-points): from 17 s (bands at 20 k-points) to 26 s (bands at 54 k-points) on 16 vCPUs (AMD EPYC), summing to 62 s.", "r²SCAN+SOC single point with band energies (20 atoms, 24 k-points, with a search for the band edges over many further k-points): 3.4 min on 16 vCPUs (AMD EPYC).", "Together these used 78 vCPU-minutes."]}}